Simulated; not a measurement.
{"formula": "Cd3O2F2", "space_group": "P2_1/c", "property": "refractive index and optical absorption", "method": {"name": "r²SCAN by independent particles, moved to HSE06's gap, without excitons, local fields, phonons or spin–orbit coupling", "program": "dft", "known_error": "In our tests on 54 crystals with direct gaps over 1.2 eV, it missed the refractive index measured below the gap by 3% on average, while Abbe numbers were about a quarter too high, and absorption near the edge was often only half the measured."}, "notes": ["The onsets share the error of HSE06's gap. In our tests on 31 oxides and halides of Zn, Cd, Ga, In, Ge, Sn or Sb, HSE06's gap was nearly always narrower than the measured one, by 0.55 eV on average.", "The remaining notes are on the crystal's structure and ground state.", "The gap of an oxide of Zn, Cd, In or tetravalent Sn in r²SCAN is often half the real one."], "structure": {"cell": {"a": 6.295, "b": 6.309, "c": 6.178, "beta": 118.66}, "sites": [["Cd", "2a", 0, 0, 0], ["Cd", "4e", 0.3329, 0.0687, 0.7156], ["O", "4e", 0.3416, 0.1201, 0.0797], ["F", "4e", 0.102, 0.6518, 0.9029]], "relaxed_in": "r²SCAN", "starting_structure": "a calculated one, made by putting other elements into a structure from the Materials Project or the Crystallography Open Database and relaxing it with the learned potential PET-OMat"}, "values": {"refractive_index_at_long_wavelengths": 1.85, "electronic_permittivity": 3.41, "refractive_index_at_589_nm": 1.93, "refractive_index_at_589_nm_by_polarisation": {"at 44° from c": 1.9, "along b": 1.93, "at 15° from a": 1.95}, "birefringence_at_long_wavelengths": 0.028, "birefringence_at_589_nm": 0.056, "abbe_number": null, "onset_of_direct_absorption_at_1_per_μm_eV": 2.61, "onset_above_band_gap_eV": 0.2, "onset_of_direct_absorption_at_10_per_μm_eV": 3.57, "direct_absorption_at_589_nm_per_μm": 0, "efficiency_of_an_ideal_solar_cell_0.5_μm_thick_by_direct_absorption_percent": 9.3}, "ground_state": {"method": "r²SCAN", "program": "dft", "energy_above_hull_meV_per_atom": 67, "magnetic_order": "none"}, "notes_on_the_results": {"notes": ["Every transition is moved up by 1.09 eV, which makes the least direct gap 2.53 eV, as in HSE06. The band gap in HSE06 is 2.41 eV, and without phonons nothing is absorbed between the two.", "The transition across r²SCAN's least direct gap, at Γ, is forbidden or nearly so: its Kane energy 2|p|²/m is under 0.01 eV. The first transition at that point whose mean Kane energy is 1 eV or more lies 0.05 eV higher.", "Some polarisation reaches 1 per μm at 2.58 eV, and at 3.17 eV all of them do, a spread of 0.59 eV. The first polarisation lies at 28° from a and the last at 59° from a, 87° apart.", "Up to 10 eV, the mean ε₂, smoothed by 0.1 eV, has a peak of 2.0 at 7.9 eV.", "The mean index rises by 0.1209 from 656 to 486 nm, for an Abbe number of 7.7, which doesn't count, since the crystal absorbs at or near those wavelengths.", "Sunlight (AM1.5G) offers 7.4 mA/cm² above the band gap of 2.41 eV, of which a film 500 nm thick on a mirror, with no reflection at its front, absorbs 4.8 by direct transitions. With only the radiative loss of a perfect absorber with that gap, a film's efficiency would be 9.3%."]}, "run_times": {"this_property": ["HSE06 single point with band energies (14 atoms, 90 k-points, bands at 7 k-points): 59 s on 16 vCPUs (Intel Xeon).", "r²SCAN single point with independent-particle optics (14 atoms, 96 k-points, 132 bands, k·p interpolation between the k-points): 70 s on 4 vCPUs (Intel Xeon).", "r²SCAN single point with independent-particle optics (14 atoms, 96 k-points, 1 k-point for the optics, 19 empty bands): 24 s on 4 vCPUs (Intel Xeon).", "Together these used 22 vCPU-minutes."]}}